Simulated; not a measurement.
{"material": "Sr₀.₅Ca₀.₅SnO₃/SrSn₀.₅Ti₀.₅O₃ on SrSn₀.₅Ti₀.₅O₃(001)", "family": "junctions of perovskite oxides", "design": {"substrate": "SrSn0.5Ti0.5O3", "face": "001", "first": "Sr0.5Ca0.5SnO3", "second": "SrSn0.5Ti0.5O3"}, "junction": "Sr₀.₅Ca₀.₅SnO₃/SrSn₀.₅Ti₀.₅O₃ on SrSn₀.₅Ti₀.₅O₃(001)", "structure": "perovskite", "substrate": "SrSn₀.₅Ti₀.₅O₃", "face": "(001)", "method": {"program": "dft", "version": "0.2.0 for most permittivities and relaxations of superlattices", "settings": "PAW at 520 eV. Each layer is relaxed in r²SCAN as a strained bulk crystal. Its band edges are those of a dielectric-dependent hybrid, which is PBE0 with its share of exact exchange set once to the inverse of the layer's electronic permittivity in r²SCAN. r²SCAN adds the shifts from a finer k-mesh and from spin–orbit coupling. The potentials at the atoms of an r²SCAN superlattice line up the two layers, whose middles are held while the interfaces relax, and the barriers are the mean of its two interfaces'."}, "check_against_measurements": {"summary": "The barrier for holes was compared with five measured junctions (Schafranek et al., 2011; Treske et al., 2015; Baniecki et al., 2017; Kim et al., 2019; Hoffmann et al., 2026), which are too few for a verdict. Two of the five are photoemission values that their authors think 0.3 and 0.4 eV too small, and two more junctions were left out since laboratories disagree. Its mean error was 0.58 eV in a value, more than the measured values' mean size of 0.34 eV, and 0.43 eV in a change between two junctions, which beats predicting no change (0.73 eV) only through one of the five. Two barriers calculated as 1.1 eV were measured as 0.16 and 0.30 eV, and one calculated as −0.54 eV as 0.15 eV. HSE06, which hadn't been chosen beforehand, did better on the same five, with 0.37 eV in a value and 0.16 eV in a change. The barrier for electrons did worse than predicting no change, with a mean error of 1.2 eV on six junctions, whose values were derived from valence offsets and gaps, or from tunnelling fits that their authors call underestimates (Kim et al., 2017 and 2019; Cho et al., 2021). Alloys and the gaps are unchecked.", "properties": {"barrier for holes": {"bar": "missed, with too few cases, an error in a change of 0.43 eV, against a bar of 0.35 and 0.73 for predicting no change, and an error in a value of 0.58 eV, against a bar of 0.17", "least_change_taken_as_resolved": "0.75 eV"}}, "failed": {"barrier for electrons": "an error in a change of 0.83 eV, against a bar of 0.13 and 0.27 for predicting no change"}}, "warnings": "An alloy is one small ordered cell, the interfaces are undoped, and the atoms don't vibrate. Whether a layer could be grown, or would relax its strain, separate or take another structure, is untested. Each bulk layer keeps a centre of inversion, so a ferroelectric is calculated unpolarised. The superlattice's free planes can polarise. In five junctions with a titanate, barring their moves in the plane changed the r²SCAN line-up by up to 0.05 eV. Relaxed in the DFT code's r²SCAN, eleven alloys' lattice constants lay from 0.1% below to 0.8% above the interpolated ones, so an alloy's strains can be out by that much. Two B cations in equal amounts are in rock-salt order, whose gap may be far from a random alloy's. The layers share an AO plane at one interface and a BO₂ plane at the other, and the barriers are the mean of the two. Those planes leave no charge even where the cations' valences differ, so any electron gas is left out.", "definitions": "The barrier for electrons is the second layer's conduction edge less the first's, and that for holes is the first's valence edge less the second's. Of the four methods, the last is the result, and the only one that the check against measurements speaks of. The substrate only sets the lattice in the plane. Strain is positive under tension, against a lattice that in an alloy is interpolated linearly between calculated ones.", "barriers_from_the_first_layer_into_the_second_eV": {"r²SCAN": {"electrons": 0.777, "holes": -0.147}, "HSE06": {"electrons": 1.028, "holes": -0.2}, "dielectric-dependent hybrid": {"electrons": 0.94, "holes": -0.416}, "that hybrid with spin–orbit coupling": {"electrons": 0.936, "holes": -0.415}}, "calculated_alignment": "staggered (type II)", "layers": [{"material": "Sr₀.₅Ca₀.₅SnO₃", "is_an_ordered_model_of_an_alloy": true, "strains_along_the_cell_vectors_in_the_plane_percent": [-0.62, -0.62], "principal_strains_in_the_plane_percent": [-0.62, -0.62], "strain_along_the_growth_percent": 0.65, "mean_bonds_A": {"Sn–O": 2.058}, "mean_B_O_B_angles_degrees": {"in the plane": 151.5, "across the plane": 152.7}, "electronic_permittivity_r2scan": 3.94, "share_of_exact_exchange": 0.254, "orbitals_of_the_edges_r2scan": {"valence": {"O 2p": 0.99, "Sr 4p": 0.005}, "conduction": {"O 2s": 0.244, "O 2p": 0.216, "Sn 5s": 0.414, "Sr 5s": 0.06, "Ca 4s": 0.058}}, "gap_eV": {"r²SCAN": 3.022, "HSE06": 3.959, "dielectric-dependent hybrid": 4.727, "that hybrid with spin–orbit coupling": 4.731}, "structure_before_relaxing_A": {"symbols": ["O", "O", "O", "O", "O", "O", "O", "O", "O", "O", "O", "O", "Sn", "Sn", "Sn", "Sn", "Sr", "Ca", "Sr", "Ca"], "cell": [[5.623, 0.0, 0.0], [0.0, 5.623, 0.0], [0.0, 0.0, 8.030844]], "positions": [[1.265175, 1.546325, -0.200787], [4.076675, 1.265175, 0.200787], [1.546325, 4.357825, -0.200787], [4.357825, 4.076675, 0.200787], [0.281128, 0.0, 2.007711], [2.530372, 2.8115, 2.007711], [1.265175, 1.546325, 4.216209], [4.076675, 1.265175, 3.814635], [1.546325, 4.357825, 4.216209], [4.357825, 4.076675, 3.814635], [-0.281128, 0.0, 6.023133], [3.092628, 2.8115, 6.023133], [0.0, 0.0, 0.0], [2.8115, 2.8115, 0.0], [0.0, 0.0, 4.015422], [2.8115, 2.8115, 4.015422], [2.8115, 0.0, 2.007711], [0.0, 2.8115, 2.007711], [2.8115, 0.0, 6.023133], [0.0, 2.8115, 6.023133]]}, "structure_after_relaxing_A": {"symbols": ["O", "O", "O", "O", "O", "O", "O", "O", "O", "O", "O", "O", "Sn", "Sn", "Sn", "Sn", "Sr", "Ca", "Sr", "Ca"], "cell": [[5.623, 0.0, 0.0], [0.0, 5.623, 0.0], [0.0, 0.0, 8.052853]], "positions": [[1.133608, 1.674403, 7.646252], [3.966625, 1.1611, 0.283647], [1.656375, 4.4619, 7.769206], [4.489392, 3.948597, 0.406601], [0.400976, 0.236001, 2.013213], [2.298895, 2.844541, 2.013213], [1.133608, 1.674403, 4.433028], [3.966625, 1.1611, 3.742779], [1.656375, 4.4619, 4.310074], [4.489392, 3.948597, 3.619826], [5.222024, -0.236001, 6.03964], [3.324105, 2.778459, 6.03964], [-0.0, -0.0, 0.0], [2.8115, 2.8115, 0.0], [-0.0, -0.0, 4.026427], [2.8115, 2.8115, 4.026427], [2.848422, -0.201123, 2.013213], [-0.041352, 2.588029, 2.013213], [2.774578, 0.201123, 6.03964], [0.041352, 3.034971, 6.03964]]}}, {"material": "SrSn₀.₅Ti₀.₅O₃", "is_an_ordered_model_of_an_alloy": true, "strains_along_the_cell_vectors_in_the_plane_percent": [0.0, 0.0], "principal_strains_in_the_plane_percent": [0.0, 0.0], "strain_along_the_growth_percent": -0.07, "mean_bonds_A": {"Sn–O": 2.05, "Ti–O": 1.96}, "mean_B_O_B_angles_degrees": {"in the plane": 165.6, "across the plane": 163.9}, "electronic_permittivity_r2scan": 4.54, "share_of_exact_exchange": 0.22, "orbitals_of_the_edges_r2scan": {"valence": {"O 2p": 0.996}, "conduction": {"O 2s": 0.089, "O 2p": 0.083, "Sn 5s": 0.169, "Ti 3d": 0.655}}, "gap_eV": {"r²SCAN": 3.652, "HSE06": 4.788, "dielectric-dependent hybrid": 5.251, "that hybrid with spin–orbit coupling": 5.251}, "structure_before_relaxing_A": {"symbols": ["O", "O", "O", "O", "O", "O", "O", "O", "O", "O", "O", "O", "Sn", "Ti", "Ti", "Sn", "Sr", "Sr", "Sr", "Sr"], "cell": [[5.623, 0.0, 0.0], [0.0, 5.623, 0.0], [0.0, 0.0, 7.953]], "positions": [[1.265175, 1.546325, -0.198803], [4.076675, 1.265175, 0.198803], [1.546325, 4.357825, -0.198803], [4.357825, 4.076675, 0.198803], [0.281181, 0.0, 1.98825], [2.530319, 2.8115, 1.98825], [1.265175, 1.546325, 4.175303], [4.076675, 1.265175, 3.777697], [1.546325, 4.357825, 4.175303], [4.357825, 4.076675, 3.777697], [-0.281181, 0.0, 5.96475], [3.092681, 2.8115, 5.96475], [0.0, 0.0, 0.0], [2.8115, 2.8115, 0.0], [0.0, 0.0, 3.9765], [2.8115, 2.8115, 3.9765], [2.8115, 0.0, 1.98825], [0.0, 2.8115, 1.98825], [2.8115, 0.0, 5.96475], [0.0, 2.8115, 5.96475]]}, "structure_after_relaxing_A": {"symbols": ["O", "O", "O", "O", "O", "O", "O", "O", "O", "O", "O", "O", "Sn", "Ti", "Ti", "Sn", "Sr", "Sr", "Sr", "Sr"], "cell": [[5.623, 0.0, 0.0], [0.0, 5.623, 0.0], [-0.008905, 0.0, 7.947456]], "positions": [[1.328224, 1.538531, 7.742741], [4.08254, 1.334478, 0.206767], [1.531555, 4.288522, 7.740688], [4.285872, 4.084469, 0.204715], [0.276612, 0.025645, 2.032455], [2.530435, 2.837145, 1.941273], [1.266588, 1.477022, 4.180495], [4.144176, 1.272969, 3.769013], [1.469919, 4.350031, 4.178443], [4.347508, 4.145978, 3.766961], [5.337483, -0.025645, 5.915001], [3.08366, 2.785855, 6.006182], [-0.0, 0.0, -0.0], [2.8115, 2.8115, 0.0], [-0.004452, 0.0, 3.973728], [2.807048, 2.8115, 3.973728], [2.825428, -0.067277, 1.986226], [-0.01838, 2.744223, 1.987502], [2.788667, 0.067277, 5.96123], [0.009476, 2.878777, 5.959953]]}}], "superlattice": {"thicknesses_A": {"Sr₀.₅Ca₀.₅SnO₃": 22.1, "SrSn₀.₅Ti₀.₅O₃": 25.8}, "atoms_held": [1, 3, 6, 8, 11, 14, 17, 20, 23, 26, 29, 31, 34, 36, 39, 42, 45, 48, 51, 53, 56, 59, 63, 66, 70, 73, 76, 79, 82, 85, 89, 92, 95, 98, 102, 105, 108, 111, 115, 118], "structure_before_relaxing_A": {"symbols": ["O", "O", "O", "O", "O", "O", "O", "O", "O", "O", "O", "O", "O", "O", "O", "O", "O", "O", "O", "O", "O", "O", "O", "O", "O", "O", "O", "O", "O", "O", "O", "O", "O", "Sn", "Sn", "Sn", "Sn", "Sn", "Sn", "Sn", "Sn", "Sn", "Sn", "Sn", "Sr", "Sr", "Sr", "Ca", "Ca", "Ca", "Sr", "Sr", "Ca", "Ca", "Ca", "O", "O", "O", "O", "O", "O", "O", "O", "O", "O", "O", "O", "O", "O", "O", "O", "O", "O", "O", "O", "O", "O", "O", "O", "O", "O", "O", "O", "O", "O", "O", "O", "O", "O", "O", "O", "O", "O", "O", "Sn", "Sn", "Sn", "Ti", "Ti", "Ti", "Ti", "Ti", "Ti", "Ti", "Sn", "Sn", "Sn", "Sr", "Sr", "Sr", "Sr", "Sr", "Sr", "Sr", "Sr", "Sr", "Sr", "Sr", "Sr", "Sr"], "cell": [[5.623, 0.0, 0.0], [0.0, 5.623, 0.0], [-0.028941, 0.0, 47.974578]], "positions": [[1.104667, 1.674403, 47.567977], [1.133608, 1.674403, 7.646252], [1.133608, 1.674403, 15.699105], [3.966625, 1.1611, 8.3365], [3.966625, 1.1611, 16.389353], [1.627434, 4.4619, 47.690931], [1.656375, 4.4619, 7.769206], [1.656375, 4.4619, 15.822059], [4.489392, 3.948597, 8.459454], [4.489392, 3.948597, 16.512307], [0.400976, 0.236001, 2.013213], [0.400976, 0.236001, 10.066066], [0.400976, 0.236001, 18.118919], [2.298895, 2.844541, 2.013213], [2.298895, 2.844541, 10.066066], [2.298895, 2.844541, 18.118919], [1.133608, 1.674403, 4.433028], [1.133608, 1.674403, 12.485881], [1.133608, 1.674403, 20.538734], [3.966625, 1.1611, 3.742779], [3.966625, 1.1611, 11.795632], [3.966625, 1.1611, 19.848485], [1.656375, 4.4619, 4.310074], [1.656375, 4.4619, 12.362927], [1.656375, 4.4619, 20.41578], [4.489392, 3.948597, 3.619826], [4.489392, 3.948597, 11.672679], [4.489392, 3.948597, 19.725532], [5.222024, 5.386999, 6.03964], [5.222024, 5.386999, 14.092493], [3.324105, 2.778459, 6.03964], [3.324105, 2.778459, 14.092493], [3.324105, 2.778459, 22.145346], [0.0, 0.0, -0.0], [0.0, 0.0, 8.052853], [0.0, 0.0, 16.105706], [2.8115, 2.8115, 8.052853], [2.8115, 2.8115, 16.105706], [0.0, 0.0, 4.026427], [0.0, 0.0, 12.07928], [0.0, 0.0, 20.132133], [2.8115, 2.8115, 4.026427], [2.8115, 2.8115, 12.07928], [2.8115, 2.8115, 20.132133], [2.848422, 5.421877, 2.013213], [2.848422, 5.421877, 10.066066], [2.848422, 5.421877, 18.118919], [5.581648, 2.588029, 2.013213], [5.581648, 2.588029, 10.066066], [5.581648, 2.588029, 18.118919], [2.774578, 0.201123, 6.03964], [2.774578, 0.201123, 14.092493], [0.041352, 3.034971, 6.03964], [0.041352, 3.034971, 14.092493], [0.041352, 3.034971, 22.145346], [1.334903, 1.538531, 23.927495], [1.325998, 1.538531, 31.874951], [1.317093, 1.538531, 39.822407], [4.080314, 1.334478, 24.338977], [4.071409, 1.334478, 32.286433], [4.062504, 1.334478, 40.233889], [4.08254, 1.334478, 0.206767], [1.538234, 4.288522, 23.925442], [1.529329, 4.288522, 31.872898], [1.520424, 4.288522, 39.820354], [4.283646, 4.084469, 24.336925], [4.274741, 4.084469, 32.284381], [4.265836, 4.084469, 40.231837], [4.285872, 4.084469, 0.204715], [0.274386, 0.025645, 26.164665], [0.265481, 0.025645, 34.112121], [0.256576, 0.025645, 42.059577], [2.528209, 2.837145, 26.073483], [2.519304, 2.837145, 34.020939], [2.510399, 2.837145, 41.968395], [1.264362, 1.477022, 28.312705], [1.255457, 1.477022, 36.260161], [1.246552, 1.477022, 44.207617], [4.14195, 1.272969, 27.901223], [4.133045, 1.272969, 35.848679], [4.12414, 1.272969, 43.796135], [1.467693, 4.350031, 28.310653], [1.458788, 4.350031, 36.258109], [1.449883, 4.350031, 44.205565], [4.345282, 4.145978, 27.899171], [4.336377, 4.145978, 35.846627], [4.327472, 4.145978, 43.794083], [5.344162, 5.597355, 22.099755], [5.335257, 5.597355, 30.047211], [5.326352, 5.597355, 37.994667], [5.317447, 5.597355, 45.942123], [3.081434, 2.785855, 30.138392], [3.072529, 2.785855, 38.085848], [3.063624, 2.785855, 46.033304], [-0.002226, 0.0, 24.13221], [-0.011131, 0.0, 32.079666], [-0.020036, 0.0, 40.027122], [2.809274, 2.8115, 24.13221], [2.800369, 2.8115, 32.079666], [2.791464, 2.8115, 40.027122], [2.8115, 2.8115, 0.0], [-0.006678, 0.0, 28.105938], [-0.015583, 0.0, 36.053394], [-0.024488, 0.0, 44.00085], [2.804822, 2.8115, 28.105938], [2.795917, 2.8115, 36.053394], [2.787012, 2.8115, 44.00085], [2.823202, 5.555723, 26.118436], [2.814297, 5.555723, 34.065892], [2.805392, 5.555723, 42.013348], [5.602394, 2.744223, 26.119712], [5.593489, 2.744223, 34.067168], [5.584584, 2.744223, 42.014624], [2.795346, 0.067277, 22.145984], [2.786441, 0.067277, 30.09344], [2.777536, 0.067277, 38.040896], [2.768631, 0.067277, 45.988352], [0.00725, 2.878777, 30.092163], [-0.001655, 2.878777, 38.039619], [-0.01056, 2.878777, 45.987075]]}, "structure_after_relaxing_A": {"symbols": ["O", "O", "O", "O", "O", "O", "O", "O", "O", "O", "O", "O", "O", "O", "O", "O", "O", "O", "O", "O", "O", "O", "O", "O", "O", "O", "O", "O", "O", "O", "O", "O", "O", "Sn", "Sn", "Sn", "Sn", "Sn", "Sn", "Sn", "Sn", "Sn", "Sn", "Sn", "Sr", "Sr", "Sr", "Ca", "Ca", "Ca", "Sr", "Sr", "Ca", "Ca", "Ca", "O", "O", "O", "O", "O", "O", "O", "O", "O", "O", "O", "O", "O", "O", "O", "O", "O", "O", "O", "O", "O", "O", "O", "O", "O", "O", "O", "O", "O", "O", "O", "O", "O", "O", "O", "O", "O", "O", "O", "Sn", "Sn", "Sn", "Ti", "Ti", "Ti", "Ti", "Ti", "Ti", "Ti", "Sn", "Sn", "Sn", "Sr", "Sr", "Sr", "Sr", "Sr", "Sr", "Sr", "Sr", "Sr", "Sr", "Sr", "Sr", "Sr"], "cell": [[5.623, 0.0, 0.0], [0.0, 5.623, 0.0], [-0.028941, 0.0, 47.974578]], "positions": [[1.283942, 1.563289, 47.730211], [1.133608, 1.674403, 7.646252], [1.132446, 1.676408, 15.699436], [3.966625, 1.1611, 8.3365], [3.964063, 1.160414, 16.391616], [1.581314, 4.332686, 47.777827], [1.656375, 4.4619, 7.769206], [1.65679, 4.464292, 15.829896], [4.489392, 3.948597, 8.459454], [4.489223, 3.9505, 16.518651], [0.374041, 0.225897, 2.020412], [0.400976, 0.236001, 10.066066], [0.394555, 0.243721, 18.122742], [2.377189, 2.818128, 1.965854], [2.298895, 2.844541, 10.066066], [2.302017, 2.837304, 18.127431], [1.129549, 1.683665, 4.411359], [1.133608, 1.674403, 12.485881], [1.120801, 1.683944, 20.560934], [3.948627, 1.14324, 3.749027], [3.966625, 1.1611, 11.795632], [3.954676, 1.153133, 19.888537], [1.66799, 4.470968, 4.266928], [1.656375, 4.4619, 12.362927], [1.671384, 4.478398, 20.407053], [4.501819, 3.938137, 3.595352], [4.489392, 3.948597, 11.672679], [4.491455, 3.940224, 19.744495], [5.228645, 5.382133, 6.035273], [5.222024, 5.386999, 14.092493], [3.31906, 2.78516, 6.03202], [3.324105, 2.778459, 14.092493], [3.245596, 2.805272, 22.18707], [0.008504, -0.026065, 0.024513], [0.0, 0.0, 8.052853], [-0.001223, 0.002637, 16.106982], [2.8115, 2.8115, 8.052853], [2.811024, 2.811908, 16.110527], [-0.004774, 0.001232, 4.024016], [0.0, 0.0, 12.07928], [0.003593, -0.001083, 20.131225], [2.818664, 2.814327, 4.007459], [2.8115, 2.8115, 12.07928], [2.803477, 2.808254, 20.149011], [2.848111, 5.456632, 1.95628], [2.848422, 5.421877, 10.066066], [2.850272, 5.42261, 18.133231], [5.594431, 2.614497, 1.949152], [5.581648, 2.588029, 10.066066], [5.58226, 2.596058, 18.128916], [2.771161, 0.199536, 6.025676], [2.774578, 0.201123, 14.092493], [0.040519, 3.027931, 6.031392], [0.041352, 3.034971, 14.092493], [0.027947, 3.007357, 22.203624], [1.240773, 1.626598, 23.817883], [1.325998, 1.538531, 31.874951], [1.313204, 1.54144, 39.82448], [4.011318, 1.289687, 24.348502], [4.071409, 1.334478, 32.286433], [4.058451, 1.330175, 40.235964], [4.059583, 1.297472, 0.236513], [1.560605, 4.323808, 23.911195], [1.529329, 4.288522, 31.872898], [1.523982, 4.291691, 39.832293], [4.307907, 4.058693, 24.395514], [4.274741, 4.084469, 32.284381], [4.268683, 4.080604, 40.240743], [4.380404, 3.994388, 0.332372], [0.293454, 0.06409, 26.153252], [0.265481, 0.025645, 34.112121], [0.254026, 0.03679, 42.070446], [2.509167, 2.813999, 26.063242], [2.519304, 2.837145, 34.020939], [2.510624, 2.822604, 41.981208], [1.277282, 1.464734, 28.329267], [1.255457, 1.477022, 36.260161], [1.249041, 1.468201, 44.237723], [4.154795, 1.280328, 27.907466], [4.133045, 1.272969, 35.848679], [4.128206, 1.277335, 43.822274], [1.460672, 4.340998, 28.299204], [1.458788, 4.350031, 36.258109], [1.439108, 4.343329, 44.207546], [4.339786, 4.155368, 27.881252], [4.336377, 4.145978, 35.846627], [4.31667, 4.153875, 43.7887], [5.244667, 5.39744, 22.132068], [5.33523, 5.588901, 30.044756], [5.326352, 5.597355, 37.994667], [5.300238, 5.556339, 45.968456], [3.083015, 2.794628, 30.134482], [3.072529, 2.785855, 38.085848], [3.080175, 2.810235, 46.058365], [-0.010681, 0.023853, 24.125005], [-0.011131, 0.0, 32.079666], [-0.020493, -0.000198, 40.0323], [2.833419, 2.84431, 24.106879], [2.800369, 2.8115, 32.079666], [2.790733, 2.809026, 40.03508], [2.787065, 2.776927, 0.043693], [-0.003036, 0.002209, 28.104354], [-0.015583, 0.0, 36.053394], [-0.027867, -0.003944, 44.01353], [2.805988, 2.808439, 28.09627], [2.795917, 2.8115, 36.053394], [2.785784, 2.812224, 44.022745], [2.828351, 5.545544, 26.138519], [2.814297, 5.555723, 34.065892], [2.806044, 5.55621, 42.022563], [5.610166, 2.735887, 26.116234], [5.593489, 2.744223, 34.067168], [5.583345, 2.743223, 42.02617], [2.773469, 0.165741, 22.196667], [2.786294, 0.063077, 30.092598], [2.777536, 0.067277, 38.040896], [2.763311, 0.074891, 45.983881], [0.008239, 2.877739, 30.089352], [-0.001655, 2.878777, 38.039619], [-0.019644, 2.884367, 46.005929]]}}, "run_times": ["r²SCAN relaxation of a strained layer in the DFT code, 4 runs (20 atoms): 23 to 81 s each on 16 vCPUs (AMD EPYC, Intel Xeon).", "r²SCAN bands and permittivity of a strained layer in the DFT code, 2 runs (20 atoms): 178 to 200 s each on 16 vCPUs (Intel Xeon).", "r²SCAN, HSE06, dielectric-dependent hybrid and spin–orbit levels of a strained layer in the DFT code, 2 runs (20 atoms): 140 to 244 s each on 16 vCPUs (AMD EPYC, Intel Xeon).", "r²SCAN relaxation of the superlattice (120 atoms): 235 s on 16 vCPUs (Intel Xeon)."]}